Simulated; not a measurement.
{"title": "On fluorinated α-Al₂O₃(0001), with 10.2 F per nm², one Al atom takes 2 CH₃ in exchange for the surface's halide", "sort": "ligand exchange", "process": "A model of a step in thermal atomic layer etching. Materials and reagents are varied systematically, so this pair needn't be a known or workable etch.", "surface": "fluorinated α-Al₂O₃(0001), with 10.2 F per nm². The reacting atom is one of the top Al atoms, chosen for its bonds to F. As prepared it has 2 O and 2 F as neighbours, of which 1 F is terminal. But the starting surface here is a rebuilt form that a search found, 0.97 eV below the prepared one in r²SCAN+rVV10, in which the Al atom has moved 5.5 Å and has 3 F and 3 O as neighbours.", "notation": "Each energy is that of its equation's right side less the left, so it's negative where energy is released. What isn't in square brackets is a gas.", "series": [{"series": "On fluorides and fluorinated surfaces, a metal atom takes 2 CH₃ in exchange for the surface's halide", "what_changes": "the surface", "here": "fluorinated α-Al₂O₃(0001), with 10.2 F per nm²"}, {"series": "On surfaces of Al₂O₃ that end in a halide, a metal atom takes 2 CH₃ in exchange for the surface's halide", "what_changes": "the face or the site", "here": "fluorinated α-Al₂O₃(0001), with 10.2 F per nm²"}, {"series": "On fluorinated α-Al₂O₃(0001), with 10.2 F per nm², one Al atom takes 2 of an anionic ligand in exchange for the surface's halide", "what_changes": "the ligand", "here": "CH₃"}, {"series": "On fluorinated α-Al₂O₃(0001), with 10.2 F per nm², one Al atom takes one CH₃ after another", "what_changes": "their number", "here": 2}], "method": {"slab": "The slab was cut from the bulk crystal, with 4 Al–O₃–Al layers, of which the lowest is held. Some of the top layer's O were each exchanged for two F, at places that were sought with the learned potential PET-MAD and ranked in r²SCAN+rVV10. Its back has the same ending, which is held too. For this record DFT relaxed all but the 42 held atoms of the slab's 154 (Al₅₆O₇₀F₂₈), in a periodic cell of 12.58 by 12.58 Å at 120° (1.37 nm²) that is 30 Å high.", "dft": "Plane-wave PAW DFT in our DFT code, with a cutoff of 570 eV (around which the plane waves fade out), the Γ point alone, Gaussian smearing of 0.02 eV and a dipole correction. Each gas is one molecule in a box, at the same cutoff. Structures were converged on r²SCAN+rVV10's own forces, to 0.03 eV/Å unless a doubt says otherwise, by our optimiser, in which a learned potential only chooses the next point. Each energy is then a single point with a search for lower electronic states, magnetic ones included. The values in HSE06-D3(BJ), rev-vdW-DF2, RPBE and ωB97M-V are such single points on r²SCAN+rVV10's structures, and not those methods' own minima or saddles. RPBE has no dispersion term, so can put a state that dispersion binds, as it does a large adsorbed molecule, far too high.", "search": "Each changed surface was searched with the potential PET-MAD-S 1.6, learned from r²SCAN without spin, with D3(BJ) added, in 432 to 672 relaxations from random starts, short hot dynamics, ligands placed anew and hops of anions. Only forms in which every ligand is whole and bonded to the reacting atom, and no other metal atom has moved by over 1.6 Å, were counted. Those counts include a deeper search, from new starts and with more moves of anions, for the starting surface, the surface with 1 CH₃ on its Al atom and 1 F fewer, the surface with 2 CH₃ on its Al atom and 2 F fewer and the surface without its Al atom and 3 F. The prepared surface stays the start unless DFT puts another form over 0.1 eV lower. A further search began from a form of the state before that DFT had relaxed. The vacancy was also searched without the limit on moves, which found nothing over 0.1 eV below the given form. More starts were then made from these states' forms and their relatives' (with other ligands, or more or fewer, on this slab or a like one), and most were first relaxed and ranked with a second learned potential. Such a start led DFT to the given form of [the starting surface], [the surface with 2 CH₃ on its Al atom and 2 F fewer] and [the surface without its Al atom and 3 F]. This record's counts and times leave out that ranking, and the starts that weren't kept. Molecules' shapes and spins were searched with the learned potential OrbMol-v2. DFT relaxed the lowest one or few of each, and its own lowest is given. A lower form may exist."}, "known_errors": ["This sort missed our check against the temperatures at which chlorosilanes and TiCl₄ begin to etch fluoride powders, which tests only an order. Over 17 cases, the energy of an atom's whole removal from one flat face in r²SCAN+rVV10 put 28 of 38 like pairs (74%) in the measured order, where the mark was 75% and chance gives 50%. Those cases rest on seven slabs, and no other ligand or sort of surface was tested.", "A search with twice the effort and another seed led DFT to a form of one of the changed surfaces over 0.1 eV lower in 11 of 46 repeated cases (by up to 1.33 eV). Those repeats were made without any deeper search. On halides, slabs with 1.5 to 2.1 times the atoms changed 12 cases' energies by 0.076 eV on average (2.1% of their mean size), and by at most 0.22. VASP, on the same structures and where it found the same total moments, changed 26 cases' energies by 0.035 eV on average (1.3% of their mean size), and by at most 0.18. A finer k-mesh changed 24 cases' energies by 0.007 eV on average (0.2% of their mean size), and by at most 0.08.", "With two or more ligands on the atom, one search alone can miss a far lower form. ", "Molecules and crystals passed our check of the changes between like cases, against measured or tabulated enthalpies, which include the vibrations that these energies lack. r²SCAN+rVV10's mean errors, with their shares of the enthalpies' mean size, were 0.17 eV (5%) for 19 sublimations of halides, 0.10 eV (9%) for 13 gaseous dimers and adducts, 0.31 eV (33%) for 9 gas reactions that each exchange two to four F for Cl (half of it from InF₃ alone) and 0.33 eV (35%) for 4 reactions that form gaseous acetylacetonates. In the first two groups its values mostly lie above the enthalpies. On r²SCAN+rVV10's structures the four shares were 4, 8, 50 and 52% in HSE06-D3(BJ); 11, 10, 39 and 46% in rev-vdW-DF2; 43, 42, 41 and 53% in RPBE; 4, 5, 35 and 24% in ωB97M-V.", "Energies are electronic ones, extrapolated to no smearing, with no zero-point, thermal or entropy terms and no spin–orbit coupling. They hold for this slab and coverage, and the slab's size wasn't varied for this case.", "These are differences between minima. No barrier was calculated, nor any decomposition of the ligands, and each gas is the one written molecule, though some would condense or form larger ones."], "values": [{"quantity": "energy to take up the last ligand from its acid", "definition": "[the surface with 1 CH₃ on its Al atom and 1 F fewer] + CH₄ → [the surface with 2 CH₃ on its Al atom and 2 F fewer] + HF", "eV": {"r²SCAN+rVV10": 3.04, "HSE06-D3(BJ)": 2.87, "rev-vdW-DF2": 2.89, "RPBE": 2.92, "ωB97M-V": 2.95}, "agreement": "The 4 methods with dispersion agree on the sign, and span 0.17 eV, or 6% of r²SCAN+rVV10's value. RPBE, without dispersion, has the same sign as r²SCAN+rVV10."}, {"quantity": "energy for the atom to leave with its ligands", "definition": "[the surface with 2 CH₃ on its Al atom and 2 F fewer] → [the surface without its Al atom and 3 F] + AlF(CH₃)₂", "eV": {"r²SCAN+rVV10": 2.97, "HSE06-D3(BJ)": 2.99, "rev-vdW-DF2": 2.63, "RPBE": 1.71, "ωB97M-V": 2.87}, "agreement": "The 4 methods with dispersion agree on the sign, and span 0.36 eV, or 12% of r²SCAN+rVV10's value. RPBE, without dispersion, has the same sign as r²SCAN+rVV10."}, {"quantity": "energy for the atom to leave as its plain halide", "definition": "[the starting surface] → [the surface without its Al atom and 3 F] + AlF₃", "eV": {"r²SCAN+rVV10": 4.46, "HSE06-D3(BJ)": 4.29, "rev-vdW-DF2": 3.89, "RPBE": 2.86, "ωB97M-V": 4.3}, "agreement": "The 4 methods with dispersion agree on the sign, and span 0.57 eV, or 13% of r²SCAN+rVV10's value. RPBE, without dispersion, has the same sign as r²SCAN+rVV10."}, {"quantity": "energy of the whole removal from this site", "definition": "[the starting surface] + 2 CH₄ → [the surface without its Al atom and 3 F] + AlF(CH₃)₂ + 2 HF", "eV": {"r²SCAN+rVV10": 8.26, "HSE06-D3(BJ)": 7.82, "rev-vdW-DF2": 7.52, "RPBE": 6.41, "ωB97M-V": 7.97}, "agreement": "The 4 methods with dispersion agree on the sign, and span 0.74 eV, or 9% of r²SCAN+rVV10's value. RPBE, without dispersion, has the same sign as r²SCAN+rVV10."}, {"quantity": "dimerisation energy of the product", "definition": "2 AlF(CH₃)₂ → (AlF(CH₃)₂)₂", "eV": {"r²SCAN+rVV10": -2.06, "HSE06-D3(BJ)": -1.92, "rev-vdW-DF2": -1.77, "RPBE": -1.4, "ωB97M-V": -1.95}, "agreement": "The 4 methods with dispersion agree on the sign, and span 0.29 eV, or 14% of r²SCAN+rVV10's value. RPBE, without dispersion, has the same sign as r²SCAN+rVV10."}, {"quantity": "energy to take up the last ligand from another reagent", "definition": "[the surface with 1 CH₃ on its Al atom and 1 F fewer] + Al(CH₃)₃ → [the surface with 2 CH₃ on its Al atom and 2 F fewer] + AlF(CH₃)₂", "eV": {"r²SCAN+rVV10": 0.87, "HSE06-D3(BJ)": 0.83, "rev-vdW-DF2": 0.79, "RPBE": 0.86, "ωB97M-V": 0.83}, "agreement": "The 4 methods with dispersion agree on the sign, and span 0.08 eV, or 9% of r²SCAN+rVV10's value. RPBE, without dispersion, has the same sign as r²SCAN+rVV10."}, {"quantity": "energy of the whole removal from this site by that reagent", "definition": "[the starting surface] + 2 Al(CH₃)₃ → [the surface without its Al atom and 3 F] + 3 AlF(CH₃)₂", "eV": {"r²SCAN+rVV10": 3.92, "HSE06-D3(BJ)": 3.75, "rev-vdW-DF2": 3.31, "RPBE": 2.29, "ωB97M-V": 3.74}, "agreement": "The 4 methods with dispersion agree on the sign, and span 0.61 eV, or 16% of r²SCAN+rVV10's value. RPBE, without dispersion, has the same sign as r²SCAN+rVV10."}], "notes": ["In the search for the surface with 1 CH₃ on its Al atom and 1 F fewer, the learned potential met a form 0.29 eV below its own lowest, in which a ligand was no longer bonded to the reacting atom, and which DFT didn't calculate. That form was passed over, so the state may be metastable.", "With 1 CH₃, 1 of the surface's own F has gone to a new site, and that state's energy includes this, on which the methods can differ much.", "In the search for the surface with 2 CH₃ on its Al atom and 2 F fewer, the learned potential met a form 1.50 eV below the given one, in which a ligand was no longer bonded to the reacting atom, and which DFT didn't calculate (DFT met a form 0.79 eV lower in which a ligand was no longer bonded to the reacting atom). That form was passed over, so the state may be metastable.", "With 2 CH₃, the Al atom has moved 2.2 Å from its place in the rebuilt surface."], "states": {"about": "All of these are r²SCAN+rVV10's, unless a key names another method. An atom's number is its place in the cell, and a bonded neighbour is any atom within about 1.3 times the sum of the covalent radii. A slab's gap and edges are those of the whole thin slab at its k-points, surface states and underside included, so they aren't the material's own. Where a molecule has no bound empty level, its LUMO is a state of its box. The dipole is the whole cell's, and is positive where its positive end is on top. Numbers differ from state to state. Positions are those of the reacting atom, its ligands and their bonded neighbours, or of the atoms around a vacancy, with the vacuum along +z.", "each": [{"state": "the starting surface", "formula": "Al₅₆O₇₀F₂₈", "other_starts_relaxed_by_dft_lie_higher_by_eV": [0.2, 0.27, 0.4, 0.97], "bonded_neighbours_Å": {"Al144": "F136 1.73, F149 1.85, F150 1.91, O127 1.89, O125 1.92, O121 1.93"}, "bonds_that_tie_it_to_the_surface_Å": {"Al144": [1.73, 1.85, 1.89, 1.91, 1.92, 1.93]}, "bader_charges_e": {"Al144": 2.62}, "gap_eV": {"r²SCAN+rVV10": 5.84, "HSE06-D3(BJ)": 6.89}, "band_edges_from_the_vacuum_eV": {"r²SCAN+rVV10": {"highest_filled": -8.89, "lowest_empty": -3.05}, "HSE06-D3(BJ)": {"highest_filled": -9.8, "lowest_empty": -2.9}}, "dipole_e_Å": 0.89, "positions_Å": "O121 10.51 3.51 14.92; O125 9.64 1.13 14.73; O127 12.09 1.51 14.76; F136 9.49 2.67 16.96; Al144 10.77 1.96 16.04; F149 10.54 0.27 16.77; F150 12.40 2.51 16.88"}, {"state": "the surface with 1 CH₃ on its Al atom and 1 F fewer", "formula": "Al₅₆CH₃O₇₀F₂₇", "other_starts_relaxed_by_dft_lie_higher_by_eV": [0.13, 0.13, 0.46], "bonded_neighbours_Å": {"Al144": "O127 1.82, O125 1.94, O121 2.08, C154 1.91, F152 1.98"}, "bonds_that_tie_it_to_the_surface_Å": {"Al144": [1.82, 1.94, 1.98, 2.08]}, "ligands'_bonds_to_metal_atoms_Å": ["CH₃: C154–Al144 1.91"], "rise_from_its_starting_place_Å": 0.12, "bader_charges_e": {"Al144": 2.49, "C154": -0.79, "sum over the ligands": -0.69}, "gap_eV": {"r²SCAN+rVV10": 5.78, "HSE06-D3(BJ)": 6.64}, "dipole_e_Å": 0.63}, {"state": "the surface with 2 CH₃ on its Al atom and 2 F fewer", "formula": "Al₅₆C₂H₆O₇₀F₂₆", "other_starts_relaxed_by_dft_lie_higher_by_eV": [0.16, 0.39, 0.45, 0.54, 0.6, 1.25, 1.43, 1.62], "bonded_neighbours_Å": {"Al144": "F148 1.82, O125 1.84, C153 1.92, C157 2.11"}, "bonds_that_tie_it_to_the_surface_Å": {"Al144": [1.82, 1.84]}, "ligands'_bonds_to_metal_atoms_Å": ["CH₃: C153–Al144 1.92", "CH₃: C157–Al143 2.08, C157–Al144 2.11"], "rise_from_its_starting_place_Å": 0.72, "bader_charges_e": {"Al144": 2.47, "C153": -0.78, "C157": -0.98, "sum over the ligands": -1.49}, "gap_eV": {"r²SCAN+rVV10": 5.86, "HSE06-D3(BJ)": 6.87}, "band_edges_from_the_vacuum_eV": {"r²SCAN+rVV10": {"highest_filled": -8.08, "lowest_empty": -2.22}, "HSE06-D3(BJ)": {"highest_filled": -8.96, "lowest_empty": -2.08}}, "dipole_e_Å": 1.47, "positions_Å": "O125 9.36 1.09 15.03; Al143 9.86 -0.61 15.38; Al144 8.77 1.33 16.75; F148 9.18 3.09 16.94; C153 7.07 1.08 17.60; H154 6.73 0.04 17.50; H155 7.11 1.31 18.66; H156 6.31 1.72 17.15; C157 10.02 -0.23 17.42; H158 11.01 -0.72 17.31; H159 10.36 0.62 18.05; H160 9.43 -0.87 18.08"}, {"state": "CH₄", "formula": "CH₄", "bonded_neighbours_Å": {"H1": "C2 1.09"}, "bader_charges_e": {"H1": -0.01, "C2": 0.02}}, {"state": "HF", "formula": "HF", "bonded_neighbours_Å": {"H1": "F2 0.92"}, "bader_charges_e": {"H1": 0.72, "F2": -0.72}}, {"state": "the surface without its Al atom and 3 F", "formula": "Al₅₅O₇₀F₂₅", "other_starts_relaxed_by_dft_lie_higher_by_eV": [0.55, 0.56, 0.66, 0.76, 0.76, 0.93], "bonded_neighbours_Å": {"O125": "Al143 1.69, Al119 1.81, Al106 1.92", "O127": "Al144 1.74, Al113 1.78, Al106 1.87", "O121": "Al141 1.74, Al117 1.78, Al106 1.86", "Al141": "F147 1.64, F134 1.88, O133 1.74, O121 1.74", "Al143": "O125 1.69, O120 1.70, O129 1.71", "F148": "Al144 1.64", "Al119": "O133 1.77, O125 1.81, O88 1.90, O101 1.94, O98 2.00, F136 1.81", "F136": "Al119 1.81, Al110 1.83"}, "gap_eV": {"r²SCAN+rVV10": 5.66, "HSE06-D3(BJ)": 6.65}, "dipole_e_Å": 0.97, "positions_Å": "Al119 8.04 1.61 13.92; O121 10.47 3.60 14.77; O125 9.54 1.13 14.81; O127 12.18 1.55 14.78; F136 6.96 0.37 14.67; Al141 8.96 3.99 15.53; Al143 9.84 -0.53 15.00; F148 13.44 2.67 17.14"}, {"state": "AlF(CH₃)₂", "formula": "AlC₂H₆F", "bonded_neighbours_Å": {"Al1": "F2 1.66, C3 1.94, C7 1.94"}, "bader_charges_e": {"Al1": 2.41, "F2": -0.89, "C3": -0.77, "C7": -0.77}, "homo_lumo_gap_eV": {"r²SCAN+rVV10": 6.17, "HSE06-D3(BJ)": 6.69}, "positions_Å": "Al1 7.69 8.37 7.83; F2 7.63 8.14 6.19; C3 7.20 6.86 8.94; H4 6.62 7.17 9.82; H5 6.61 6.12 8.40; H6 8.09 6.36 9.32; C7 8.29 10.10 8.44; H8 7.84 10.39 9.40; H9 9.38 10.09 8.60; H10 8.09 10.89 7.72"}, {"state": "AlF₃", "formula": "AlF₃", "bonded_neighbours_Å": {"Al1": "F4 1.63, F3 1.63, F2 1.63"}, "bader_charges_e": {"Al1": 2.6, "F4": -0.87}}, {"state": "(AlF(CH₃)₂)₂", "formula": "Al₂C₄H₁₂F₂", "bonded_neighbours_Å": {"Al1": "F2 1.83, F12 1.83, C7 1.94, C3 1.94", "Al11": "F12 1.83, F2 1.83, C17 1.94, C13 1.94"}, "bader_charges_e": {"Al1": 2.46, "Al11": 2.46, "F12": -0.92, "C17": -0.75}}, {"state": "Al(CH₃)₃", "formula": "AlC₃H₉", "bonded_neighbours_Å": {"Al1": "C2 1.95, C10 1.95, C6 1.95"}, "bader_charges_e": {"Al1": 2.35, "C10": -0.75}}]}, "run_times": ["r²SCAN+rVV10 relaxation in our DFT code, with the learned potential PET-MAD choosing the steps, 35 runs (150 to 160 atoms): 70 to 509 s each on 16 vCPUs (AMD EPYC, AMD EPYC 9755, Intel Xeon, Intel Xeon 6975P-C).", "r²SCAN+rVV10 single point in our DFT code, with a search for lower electronic states, 34 runs (150 to 160 atoms): 54 to 229 s each on 16 vCPUs (AMD EPYC, AMD EPYC 9755, Intel Xeon, Intel Xeon 6975P-C).", "search for low forms with the learned potential PET-MAD and D3(BJ), 12 runs (150 to 160 atoms): 1,162 to 7,473 s each on 16 vCPUs (AMD EPYC, Intel Xeon).", "search for low forms with the learned potential PET-MAD and D3(BJ), 2 runs (154 atoms): 2,964 to 3,187 s each on 32 vCPUs (AMD EPYC, Intel Xeon).", "rev-vdW-DF2 single point in our DFT code, with a search for lower electronic states, 5 runs (150 to 160 atoms): 95 to 135 s each on 16 vCPUs (AMD EPYC 9755).", "RPBE single point in our DFT code, with a search for lower electronic states, 5 runs (150 to 160 atoms): 62 to 92 s each on 16 vCPUs (AMD EPYC 9755).", "HSE06-D3(BJ) single point in our DFT code, with a search for lower electronic states, 4 runs (150 to 160 atoms): 13 to 21 s each on one H100.", "ωB97M-V single point in our DFT code, with a search for lower electronic states, 4 runs (150 to 160 atoms): 32 to 36 s each on one H100.", "HSE06-D3(BJ) single point in our DFT code, with a search for lower electronic states (157 atoms): 410 s on 16 vCPUs (AMD EPYC).", "ωB97M-V single point in our DFT code, with a search for lower electronic states (157 atoms): 1,161 s on 16 vCPUs (Intel Xeon).", "search for a molecule's low forms with the learned potential OrbMol-v2, 6 runs (2 to 19 atoms): 12 to 127 s each on 8 vCPUs (AMD EPYC).", "r²SCAN+rVV10 relaxation of a molecule in our DFT code, with the learned potential OrbMol-v2 choosing the steps, 6 runs (2 to 20 atoms): 12 to 58 s each on 16 vCPUs (AMD EPYC, Intel Xeon).", "r²SCAN+rVV10 single point of a molecule in our DFT code, with a search for lower electronic states, 5 runs (2 to 13 atoms): 29 to 50 s each on 8 vCPUs (AMD EPYC).", "rev-vdW-DF2 single point of a molecule in our DFT code, with a search for lower electronic states, 6 runs (2 to 20 atoms): 18 to 57 s each on 8 vCPUs (AMD EPYC).", "RPBE single point of a molecule in our DFT code, with a search for lower electronic states, 6 runs (2 to 20 atoms): 9 to 34 s each on 8 vCPUs (AMD EPYC).", "HSE06-D3(BJ) single point of a molecule in our DFT code, with a search for lower electronic states, 5 runs (2 to 13 atoms): 19 to 41 s each on 8 vCPUs (AMD EPYC).", "ωB97M-V single point of a molecule in our DFT code, with a search for lower electronic states, 3 runs (2 to 5 atoms): 63 to 72 s each on 8 vCPUs (AMD EPYC).", "a run of our DFT code that needed more memory, 3 runs (10 to 20 atoms): 31 to 67 s each on 8 vCPUs (AMD EPYC).", "ωB97M-V single point of a molecule in our DFT code, with a search for lower electronic states, 2 runs (10 to 13 atoms): 19 s each on one H200.", "r²SCAN+rVV10 single point of a molecule in our DFT code, with a search for lower electronic states (20 atoms): 70 s on 16 vCPUs (Intel Xeon).", "HSE06-D3(BJ) single point of a molecule in our DFT code, with a search for lower electronic states (20 atoms): 10 s on one H100.", "ωB97M-V single point of a molecule in our DFT code, with a search for lower electronic states (20 atoms): 19 s on one H100."]}